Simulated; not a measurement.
{"formula": "Tm(SeO3)F", "space_group": "P2_1/c", "property": "band gap", "method": {"name": "HSE06, without phonons or spin–orbit coupling", "program": "our DFT code"}, "notes": ["HSE06's band edges were sought on its k-mesh, at points where the ground state's bands lie at or near their edges, and where its own levels pointed to a narrower gap. So a place that symmetry doesn't fix is usually taken from those bands, and is only rough.", "Real 4f levels can lie within the gap, and absorb light below it.", "Coordinates of k are in the reciprocal axes of the conventional cell.", "The remaining notes are on the crystal's structure and ground state.", "Tm is calculated as trivalent, with its 4f electrons held in the core, so their moment and levels are left out. Its PAW file is pslibrary's, regenerated with an added f projector that was set by agreement with VASP.", "Tm's empty 4f level may really lie below the conduction band, and narrow the gap."], "structure": {"cell": {"a": 6.498, "b": 6.839, "c": 7.062, "beta": 98.35}, "sites": [["Tm", "4e", 0.1368, 0.1415, 0.3249], ["Se", "4e", 0.3534, 0.6193, 0.2902], ["O", "4e", 0.1744, 0.0306, 0.6481], ["O", "4e", 0.1775, 0.6919, 0.7793], ["O", "4e", 0.4814, 0.185, 0.3612], ["F", "4e", 0.162, 0.1194, 0.0258]], "relaxed_in": "r²SCAN", "starting_structure": "a calculated one from the Materials Project"}, "values": {"band_gap_eV": 5.86, "gap_type": "indirect", "valence_top_at": "near k = (0.28, 0, −0.18)", "conduction_bottom_at": "zone-boundary point k = (0, 0.5, 0.5)", "least_direct_gap_eV": 6.05, "least_direct_gap_at": "near k = (0.06, 0.38, 0.25)"}, "ground_state": {"method": "r²SCAN", "program": "our DFT code", "energy_above_hull_meV_per_atom": 0, "band_gap_eV": 4.86, "magnetic_order_without_4f_moments": "none"}, "notes_on_the_results": {"on_the_method": {"known_error": "In our tests on crystals other than halides to which it gave 4 to 6 eV, HSE06 missed 14 measured band gaps by 0.4 eV on average, nearly always too narrow, and 28 edges of absorption by as much, either way."}}, "run_times": {"this_property": ["Our DFT code, HSE06 single point with band energies (24 atoms, 3×3×3 k-mesh, bands at 10 k-points): 4.6 min on 16 vCPUs (AMD EPYC)."]}}